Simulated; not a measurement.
{"formula": "HfW2O8", "space_group": "P2_13", "property": "point defect", "of": {"defect": "Nb on W's site", "site": ["W", "4a", 0.8509, 0.8509, 0.8509]}, "method": {"name": "r²SCAN supercell at one k-point, searched from several starting structures in PBEsol, relaxed in VASP, given its energies by single points in our DFT code, corrected for its size, and set against HSE06's band edges", "program": "VASP 6.6.1 for the supercells' structures, with our DFT code for their energies, our DFT code for the band edges and the permittivity, and pydefect 0.10.1 for the correction", "known_error": "Twenty-four acceptors' levels were 0.26 eV from measured ones on average, and mostly too deep, and localised holes were up to 0.8 eV too deep; formation energies were 0.5 eV off for Schottky and Frenkel pairs, nearly all in halides, and a like calculation of neutral oxygen vacancies was 0.8 eV off. All those tests but the oxygen vacancies' had VASP's energies for the supercells, and not our DFT code's. The cells weren't relaxed again in our DFT code, which would usually change the energies only slightly. A capture's relaxation and emission peak are more sensitive to that."}, "notes": ["Charges from +1 to −1 were calculated, in a supercell of 88 atoms whose images lie 13.0 Å apart. There, at one mean-value k-point, away from Γ, VASP relaxed twelve defect structures with PBEsol, and then, with r²SCAN, the best at each charge that the defect held. A relaxation stops, often at its first step in the second functional, once it is predicted to gain under 4 meV more in the first or 8 meV in the second, and that gain is counted. One that runs out of steps may have up to 50 meV left. The size correction (after Kumagai and Oba) uses a static permittivity of 10.3. Of two sites it is on the one that is lowest at a charge of −1, by 0.38 eV in PBEsol. Its other charges were started only there, and on another site its levels may differ.", "Where Nb has a partly filled d or f shell, its levels are less sure, since r²SCAN misplaces such a shell.", "The remaining notes are on the crystal's structure and ground state.", "In a wide-gap oxide of Ti, V, Nb, Ta, Mo or W, the gap in r²SCAN is typically 0 to 15% below the measured edge of absorption, by our tests."], "caution": "Some of these results are doubtful; see the notes after them.", "values": {"host_band_gap_eV": 5.44, "stable_charges": [0, -1], "further_charges_may_be_stable": true, "transition_levels": [{"charges": "0/-1", "above_valence_band_eV": 1.48, "below_conduction_band_eV": 3.96, "kind": "hole localised at the defect"}], "formation_energy_with_fermi_level_at_valence_band_top_eV": {"+1": null, "0": 2.19, "-1": 3.67}, "formation_energy_with_fermi_level_in_mid_gap_eV": 0.95, "growth_for_these_energies": {"favours_the_defect": "most", "chemical_potentials_from_elements_at_0_K_eV": {"Nb": -7.38, "W": -5.95}, "in_equilibrium_with": ["the phases into which the crystal would decompose, in its place", "O₂ gas at 1000 K and 1 bar", "solid WO₃ from the Materials Project", "solid Nb₁₂WO₃₃ from the Materials Project"]}, "unpaired_electrons": {"0": 1, "-1": 0}, "capture_of_a_carrier": {"charge_before": 0, "captures": "electron", "zero_phonon_line_eV": 3.96, "relaxation_energy_eV": 1.16, "mean_phonon_energy_meV": 79, "huang_rhys_factor": 14.7, "classical_barrier_to_nonradiative_capture_eV": 1.67, "emission_peak_if_radiative_eV": 2.79, "emission_width_at_300_K_eV": 0.75}}, "structure": {"cell": {"a": 9.171}, "sites": [["Hf", "4a", 0.2515, 0.2515, 0.2515], ["W", "4a", 0.5913, 0.5913, 0.5913], ["W", "4a", 0.8509, 0.8509, 0.8509], ["O", "4a", 0.4834, 0.4834, 0.4834], ["O", "4a", 0.7418, 0.7418, 0.7418], ["O", "12b", 0.038, 0.8069, 0.8178], ["O", "12b", 0.0446, 0.3028, 0.188]], "relaxed_in": "r²SCAN", "starting_structure": "a calculated one from the Materials Project"}, "ground_state": {"method": "r²SCAN", "program": "our DFT code", "energy_above_hull_meV_per_atom": 40, "magnetic_order": "none"}, "notes_on_the_results": {"notes": ["Aligned by the mean electrostatic potential, HSE06's valence-band top lies 0.69 eV below r²SCAN's, and its conduction-band bottom 0.42 eV above r²SCAN's, whose gap is 4.33 eV with the supercell's settings. These values leave out spin–orbit coupling, which narrows the ground state's gap by 0.07 eV. Unless it is said below, a deep level stays put while those edges move, so its depth changes by that edge's shift.", "The formation energies and levels are from single points in our DFT code with r²SCAN, at the same k-point, on the structures that VASP relaxed: the perfect cell's and the defect's at charges of +1, 0 and −1, and also as the trapped hole distorts it. The elements' energies are our DFT code's too, as the chemical potentials are. The structures, the spins, the orbitals that decide which states count and the relaxation that follows a capture are VASP's. So are r²SCAN's own gap and band edges above, and the energy by which the perfect crystal traps a carrier, which therefore compares only roughly with the energies here.", "At the level (0/−1) the hole is localised on a single O (one with 1 Nb and 1 W neighbours). Its energy is taken from the orbital that it empties, in the distorted cell with that orbital filled, since r²SCAN would spread it out, and moves with the valence-band top from r²SCAN to HSE06. It isn't known whether the defect can turn positive, since no starting structure put a second hole into the first one's distortion.", "At a charge of −1, it has 4 O at 1.81 to 1.88 Å, where W had 4 O at 1.73 to 1.79 Å. At a charge of 0 the defect has the localised hole. 67% of its orbital is on one O, with 17% in all on two more O and 6% on one Nb nearby. The first O's bond to Nb, of 1.81 Å, lengthens by 0.12 Å, and its bond to W, of 2.18 Å, lengthens by 0.11 Å.", "These energies put the crystal 40 meV per atom above its competing phases of other formulas, so it is taken as level with them, which narrows the chemical potentials' range or fixes them.", "At a charge of 0 the defect can capture an electron from the conduction-band bottom, which frees 3.96 eV. The atoms then move, by 3.5 amu^½ Å in mass-weighted distance, and give 1.16 eV to phonons, so the emission peaks at 2.79 eV. Of that relaxation, 0.36 eV is the correction for the cell's size, mostly for the ions' polarisation beyond it. The motion and its forces are only those within the cell. By the forces that set off that motion, the phonons' mean energy is 79 meV, and so the Huang–Rhys factor is 15. That makes the band 0.71 eV wide at half its height in the cold, and 0.75 eV at 300 K. The two states' parabolas cross 1.7 eV up, which is the classical barrier to capture without light. Any error in HSE06's gap passes into these energies. Stiff modes rule the phonons' mean energy, so the Huang–Rhys factor is a lower bound. This isn't the light of a transition within Nb's own d or f shells, which wasn't calculated. The electron is taken from its band's edge, though by this method it first traps itself in this crystal, by 0.66 eV, which would lower the zero-phonon line by as much. In our tests in GaN, this method's emission peaks were 0.15 to 0.9 eV too low.", "By this method a hole also traps itself in the perfect crystal, by 1.05 eV, so no more than the rest of its depth binds it to the defect.", "O₂ is taken as no richer than at 1000 K and 1 bar, and all else is at 0 K. With the Fermi level less than 1.77 eV below the conduction-band bottom its energy is below zero, so it would form until it had pushed the Fermi level back.", "At a charge of +1, where it isn't stable, the last carriers may be the band's own, which only so small a cell holds near the defect. Only the nearest neighbours are listed, so longer bonds may be left out. In such a compound of W, HSE06's gap may be too wide as well as too narrow, and the levels' depths err with it. The edges' error also passes into the formation energies of charged states, and of those with a shallow or localised carrier.", "With two or more holes, this defect may have a lower structure than the search found, since two O atoms can then bond, and not every pair was tried. So the values that this is likeliest to change aren't given, and the others are for the structures that were found."]}, "run_times": {"this_property": ["Our DFT code, HSE06 single point with band energies (44 atoms, 2×2×2 k-mesh, bands at 1 k-point): 3.5 min on 16 vCPUs (AMD EPYC).", "Our DFT code, r²SCAN single point with band energies (44 atoms, 32 k-points, bands at 4 k-points): 16 s on 16 vCPUs (AMD EPYC).", "Our DFT code, r²SCAN DFPT Γ-point phonons, permittivity and Born charges with their ground state (44 atoms, 3×3×3 k-mesh, further k-points of its own for the field's response): 4.9 min on 16 vCPUs (AMD EPYC).", "pydefect, finite-size charge corrections, 16 runs: 1 to 3 s each on 4 vCPUs, summing to 35 s.", "Our DFT code, r²SCAN single point, 5 runs (88 atoms, 1 k-point): from 64 s to 4.0 min (spin-polarised, charged cell) on 4 vCPUs (Intel Xeon), summing to 11 min.", "Our DFT code, r²SCAN single point with band energies (44 atoms, 32 k-points, bands at 12 k-points): 2.3 min on 4 vCPUs (Intel Xeon).", "Its runs, timed or not, include those on the perfect crystal, and any on an element, but not those behind its hull of competing phases."]}}